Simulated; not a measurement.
{"formula": "C4HBr2NO2", "space_group": "P2_1/c", "property": "electric field gradients and quadrupole couplings", "method": {"name": "r²SCAN+rVV10", "program": "dft", "known_error": "In our tests on 74 crystals, 83 quadrupole couplings of various elements lay typically 10% from the measured ones, and within 25% four times in five, though small ones can be far off."}, "notes": ["The gradients are for atoms at rest. Vzz is the tensor's principal value of largest size. A coupling is the size of eQVzz/h, for the isotope's tabulated quadrupole moment Q (Stone, IAEA, INDC(NDS)-0833, 2021). A site's number counts its element's sites in the structure's order.", "Our tests had no ²H, and no ¹⁴N in a molecule. Where water or a CH₃, NH₃ or NH₄ group turns, a measured coupling is an average, and can be far smaller.", "The remaining notes are on the crystal's structure and ground state.", "In a crystal of molecules, the gap in r²SCAN+rVV10 was typically 35 to 45% narrower than by G₀W₀ in our tests."], "values": {"sites": {"C1": {"Vzz_1e21_V_per_m2": 3.54, "asymmetry": 0.47}, "C2": {"Vzz_1e21_V_per_m2": -2.34, "asymmetry": 0.41}, "C3": {"Vzz_1e21_V_per_m2": 3.38, "asymmetry": 0.56}, "C4": {"Vzz_1e21_V_per_m2": -2.36, "asymmetry": 0.51}, "H": {"Vzz_1e21_V_per_m2": 3.0, "asymmetry": 0.16, "isotope": "2H", "quadrupole_coupling_size_MHz": 0.208, "highest_NQR_line_MHz": 0.164}, "O1": {"Vzz_1e21_V_per_m2": -15.8, "asymmetry": 0.02, "isotope": "17O", "quadrupole_coupling_size_MHz": 9.76, "highest_NQR_line_MHz": 2.93}, "O2": {"Vzz_1e21_V_per_m2": -15.8, "asymmetry": 0.08, "isotope": "17O", "quadrupole_coupling_size_MHz": 9.8, "highest_NQR_line_MHz": 2.94}, "N": {"Vzz_1e21_V_per_m2": -6.75, "asymmetry": 0.22, "isotope": "14N", "quadrupole_coupling_size_MHz": 3.34, "highest_NQR_line_MHz": 2.68}, "Br1": {"Vzz_1e21_V_per_m2": 80.8, "asymmetry": 0.2, "Vzz_axis": "along b (towards a neighbouring C)", "isotope": "79Br", "quadrupole_coupling_size_MHz": 603, "highest_NQR_line_MHz": 303}, "Br2": {"Vzz_1e21_V_per_m2": 80.7, "asymmetry": 0.21, "Vzz_axis": "towards a neighbouring C", "isotope": "79Br", "quadrupole_coupling_size_MHz": 602, "highest_NQR_line_MHz": 303}}}, "structure": {"cell": {"a": 10.064, "b": 8.004, "c": 7.519, "beta": 98.07}, "sites": [["C", "4e", 0.1058, 0.0668, 0.3742], ["C", "4e", 0.2194, 0.5216, 0.9851], ["C", "4e", 0.2393, 0.2372, 0.0285], ["C", "4e", 0.2992, 0.0941, 0.5745], ["H", "4e", 0.0625, 0.1737, 0.848], ["O", "4e", 0.0129, 0.0059, 0.275], ["O", "4e", 0.2798, 0.1028, 0.0864], ["N", "4e", 0.1248, 0.2349, 0.407], ["Br", "4e", 0.2314, 0.7492, 0.4911], ["Br", "4e", 0.456, 0.0661, 0.7297]], "relaxed_in": "r²SCAN+rVV10", "starting_structure": "a measured one from the Crystallography Open Database"}, "ground_state": {"method": "r²SCAN+rVV10", "program": "dft", "energy_above_hull_meV_per_atom": 224, "magnetic_order": "none"}, "notes_on_the_results": {"notes": ["By Löwdin's projections, Br1's p orbital along the axis of Vzz holds 1.13 electrons, and the two across it 1.91 each on average; Br2's p orbital along the axis of Vzz holds 1.13 electrons, and the two across it 1.91 each on average. These counts move charge from anions to cations, so they compare only between sites with like neighbours, and to about 0.03 electron. In our tests such counts followed large changes of a gradient, but not always those of about 10%.", "The remaining notes are on the crystal's structure and ground state.", "Its volume ends 6% smaller than in the measured structure from which it began. The calculation leaves out thermal and zero-point expansion."]}, "run_times": {"this_property": ["r²SCAN+rVV10 single point with electric field gradients (40 atoms, 72 k-points): 15 s on 16 vCPUs (AMD EPYC).", "r²SCAN+rVV10 single point (40 atoms, 72 k-points): 25 s on 16 vCPUs (AMD EPYC).", "Together these used 11 vCPU-minutes."]}}